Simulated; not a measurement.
{"material": "amorphous Mg₀.₈Ba₀.₂O₁ on monolayer WS₂", "family": "amorphous insulators on monolayer channels", "design": {"channel": "WS2", "host": "Mg", "guest": "Ba", "share": 0.2, "nitrogen": 0}, "what": "one cell of amorphous Mg₀.₈Ba₀.₂O₁", "formula": "Ba12Mg48O60", "method": "Quenched from the melt with the learned potential PET-MAD, which also gave the vibrations, and relaxed with its cell in r²SCAN (our DFT code). The gap with vibrations is from one snapshot, so its difference from the gap at rest is noisy. A gap is at Γ. It passes over one filled level for every 20 anions, and up to as many empty ones that are spread over fewer than ten atoms. The optical permittivity is from r²SCAN in VASP.", "check_against_measurements": {"summary": "This method failed its check, against 20 barriers for holes by photoemission on MoS₂ and WS₂ of one or more layers. A change of insulator was 1.31 eV off (root mean square), where 0.5 was allowed and predicting no change gives 1.28. The values were 1.0 eV off, and the worst, one each of TiO₂ and ZnO, 2.5 eV. Three changes of channel on silica were 0.95 eV off, against 0.57. Six conduction edges by internal photoemission were from 0.4 eV too low to 1.4 eV too high. These figures are from before hydrogen was tethered to the anions in the melt. The channel's gap, which the barrier for electrons subtracts, is unchecked, as are the density, the permittivity and the bonds.", "properties": {}}, "caveats": ["By our own rule, a cell is partly crystallised if its cations' strongest Bragg peak is over half a perfect crystal's. Glassy ones have 0.15 to 0.4 of it, and some lie between.", "The hybrid's gaps of these glasses can miss those of real films by about 2 eV either way. Silica's is 9.9 eV against a measured 8.9 (Afanas'ev and Stesmans, 2000)."], "quench_ps": 13.8, "partly_crystallised": false, "density_g_cm3": 3.761, "optical_permittivity_zz": 3.111, "gap_ev": {"r2scan": 3.468, "hse06": 4.389, "dielectric_dependent_pbe0": 5.764, "dielectric_dependent_pbe0_with_vibrations": 5.464}, "cations": {"Ba": {"anions_around": 6.083, "median_bond_angstrom": 2.774}, "Mg": {"anions_around": 4.312, "median_bond_angstrom": 2.001}}, "largest_force_left_ev_angstrom": 0.043, "structure_from_learned_potential": {"lattice_angstrom": [[12.007, 0.0, 0.0], [0.0, 12.007, 0.0], [0.0, 0.0, 12.007]], "sites_fractional": [["O", 0.7757, 0.0393, 0.0449], ["Ba", 0.3445, 0.3759, 0.9833], ["O", 0.5477, 0.3474, 0.5015], ["O", 0.1758, 0.9018, 0.7783], ["Mg", 0.8265, 0.3397, 0.2788], ["O", 0.3957, 0.5146, 0.3195], ["Ba", 0.9365, 0.2099, 0.013], ["Mg", 0.9277, 0.8579, 0.5982], ["O", 0.1169, 0.8631, 0.1907], ["Ba", 0.1741, 0.7726, 0.4631], ["Mg", 0.6713, 0.4571, 0.5222], ["O", 0.1898, 0.3069, 0.6771], ["O", 0.8083, 0.3682, 0.9041], ["Mg", 0.747, 0.0503, 0.2099], ["O", 0.8622, 0.8054, 0.1545], ["O", 0.3053, 0.1042, 0.5739], ["O", 0.9891, 0.3441, 0.2013], ["O", 0.0474, 0.747, 0.6292], ["Mg", 0.4254, 0.066, 0.117], ["Mg", 0.3829, 0.6399, 0.8931], ["O", 0.4973, 0.054, 0.9588], ["O", 0.0098, 0.599, 0.2821], ["O", 0.1263, 0.1489, 0.1676], ["O", 0.7407, 0.6861, 0.3734], ["O", 0.1817, 0.2601, 0.354], ["Mg", 0.2823, 0.7828, 0.7766], ["Mg", 0.7955, 0.4711, 0.0372], ["Mg", 0.9176, 0.6815, 0.9552], ["Ba", 0.6322, 0.2393, 0.0436], ["Ba", 0.0946, 0.1647, 0.5615], ["Mg", 0.6222, 0.9684, 0.0257], ["Mg", 0.6453, 0.2487, 0.5969], ["O", 0.5781, 0.0597, 0.1725], ["Ba", 0.5539, 0.1852, 0.3493], ["Mg", 0.6815, 0.3503, 0.7999], ["Mg", 0.1247, 0.2754, 0.823], ["O", 0.8083, 0.7932, 0.9375], ["Mg", 0.4493, 0.8787, 0.5896], ["O", 0.3592, 0.4957, 0.5941], ["Mg", 0.8083, 0.8177, 0.3118], ["O", 0.0304, 0.9906, 0.0041], ["O", 0.1508, 0.2717, 0.9847], ["O", 0.2448, 0.0981, 0.8572], ["Mg", 0.4672, 0.6065, 0.6609], ["O", 0.5876, 0.8236, 0.0946], ["Mg", 0.0705, 0.0181, 0.8398], ["O", 0.6196, 0.1978, 0.7514], ["Mg", 0.5754, 0.5483, 0.9469], ["O", 0.9333, 0.2575, 0.4356], ["Mg", 0.2744, 0.897, 0.2119], ["Mg", 0.0259, 0.502, 0.1576], ["Mg", 0.2916, 0.0132, 0.4417], ["O", 0.8814, 0.9989, 0.5258], ["Mg", 0.7127, 0.9662, 0.4987], ["O", 0.3485, 0.2133, 0.119], ["Mg", 0.5153, 0.8097, 0.7987], ["Mg", 0.8787, 0.3859, 0.5195], ["O", 0.2853, 0.971, 0.0598], ["Mg", 0.2167, 0.1266, 0.02], ["O", 0.4027, 0.7524, 0.6763], ["O", 0.429, 0.5869, 0.04], ["O", 0.6902, 0.1258, 0.5115], ["Mg", 0.4436, 0.7617, 0.0646], ["Mg", 0.455, 0.4875, 0.4672], ["O", 0.9481, 0.5344, 0.0191], ["O", 0.7516, 0.3687, 0.6373], ["O", 0.359, 0.8718, 0.459], ["Mg", 0.7252, 0.7479, 0.0675], ["Mg", 0.8805, 0.9145, 0.0177], ["O", 0.6469, 0.9176, 0.81], ["Mg", 0.0283, 0.2126, 0.3014], ["Mg", 0.2793, 0.0256, 0.7134], ["Mg", 0.7804, 0.8275, 0.7844], ["O", 0.3498, 0.0323, 0.2838], ["O", 0.1981, 0.4761, 0.1498], ["O", 0.9413, 0.0665, 0.2832], ["O", 0.7819, 0.4502, 0.3982], ["Mg", 0.8863, 0.595, 0.3952], ["O", 0.3507, 0.7535, 0.1973], ["O", 0.7337, 0.3889, 0.1555], ["Ba", 0.626, 0.5427, 0.2521], ["Mg", 0.9222, 0.6397, 0.6475], ["O", 0.9551, 0.8041, 0.3864], ["Mg", 0.9835, 0.9611, 0.3989], ["Mg", 0.5536, 0.0525, 0.8017], ["O", 0.9502, 0.6182, 0.805], ["O", 0.0049, 0.1631, 0.7992], ["Mg", 0.3355, 0.5866, 0.1841], ["Mg", 0.0463, 0.0102, 0.1727], ["O", 0.7475, 0.197, 0.2807], ["O", 0.598, 0.8604, 0.5291], ["O", 0.9568, 0.5274, 0.5357], ["O", 0.801, 0.7517, 0.6331], ["O", 0.4268, 0.9657, 0.7424], ["O", 0.3876, 0.8045, 0.9135], ["O", 0.5579, 0.392, 0.9051], ["O", 0.0883, 0.4361, 0.8458], ["Mg", 0.9331, 0.4631, 0.8591], ["Ba", 0.5229, 0.8608, 0.3175], ["Ba", 0.8239, 0.0958, 0.7231], ["Mg", 0.0025, 0.7547, 0.2328], ["O", 0.5769, 0.5861, 0.5362], ["Mg", 0.6774, 0.7178, 0.5257], ["O", 0.0688, 0.7453, 0.9517], ["O", 0.5271, 0.6334, 0.8168], ["O", 0.2402, 0.6301, 0.8286], ["O", 0.6939, 0.5938, 0.0452], ["O", 0.7285, 0.9533, 0.3385], ["Ba", 0.185, 0.4575, 0.3746], ["Ba", 0.1594, 0.5144, 0.6652], ["O", 0.9313, 0.9137, 0.7643], ["Mg", 0.2641, 0.1652, 0.2539], ["Ba", 0.3865, 0.2822, 0.6565], ["Mg", 0.3603, 0.9732, 0.9093], ["Mg", 0.1074, 0.5863, 0.9113], ["Mg", 0.1437, 0.3159, 0.1378], ["Mg", 0.0457, 0.7914, 0.7872], ["Mg", 0.8272, 0.1306, 0.4099], ["Mg", 0.1456, 0.8663, 0.0247], ["O", 0.1348, 0.9796, 0.4409]]}, "structure_after_r2scan": {"lattice_angstrom": [[11.68, -0.462, -0.004], [-0.462, 12.549, -0.023], [-0.004, -0.023, 11.386]], "sites_fractional": [["O", 0.7688, 0.0208, 0.045], ["Ba", 0.4535, 0.3958, 0.0629], ["O", 0.5388, 0.3411, 0.4984], ["O", 0.1724, 0.8793, 0.8587], ["Mg", 0.791, 0.3357, 0.2713], ["O", 0.4029, 0.4931, 0.2785], ["Ba", 0.9455, 0.1929, 0.0463], ["Mg", 0.9536, 0.8657, 0.6169], ["O", 0.1244, 0.8493, 0.2164], ["Ba", 0.1547, 0.757, 0.4545], ["Mg", 0.6628, 0.4542, 0.5242], ["O", 0.1766, 0.3272, 0.6692], ["O", 0.8074, 0.3216, 0.916], ["Mg", 0.7205, 0.0301, 0.2155], ["O", 0.8596, 0.8078, 0.1697], ["O", 0.3399, 0.1342, 0.5432], ["O", 0.956, 0.3474, 0.2196], ["O", 0.0593, 0.7496, 0.679], ["Mg", 0.4211, 0.0411, 0.1086], ["Mg", 0.3794, 0.6496, 0.8698], ["O", 0.4959, 0.0393, 0.9462], ["O", 0.0064, 0.6094, 0.2836], ["O", 0.1593, 0.2273, 0.0812], ["O", 0.7537, 0.6896, 0.3864], ["O", 0.1781, 0.2719, 0.3489], ["Mg", 0.2261, 0.7677, 0.7533], ["Mg", 0.7451, 0.4487, 0.021], ["Mg", 0.8789, 0.6413, 0.9602], ["Ba", 0.6367, 0.1984, 0.0388], ["Ba", 0.0991, 0.1829, 0.5589], ["Mg", 0.623, 0.9451, 0.9788], ["Mg", 0.6379, 0.2422, 0.5934], ["O", 0.5522, 0.025, 0.2062], ["Ba", 0.5106, 0.1636, 0.3642], ["Mg", 0.6894, 0.3433, 0.7988], ["Mg", 0.1397, 0.2855, 0.8249], ["O", 0.8342, 0.7899, 0.9326], ["Mg", 0.417, 0.8683, 0.558], ["O", 0.334, 0.4985, 0.5534], ["Mg", 0.8349, 0.823, 0.3382], ["O", 0.0452, 0.9839, 0.0339], ["O", 0.2965, 0.3255, 0.9097], ["O", 0.2591, 0.087, 0.8352], ["Mg", 0.4372, 0.6205, 0.613], ["O", 0.5911, 0.8205, 0.0782], ["Mg", 0.0888, 0.0202, 0.8607], ["O", 0.6047, 0.2021, 0.7582], ["Mg", 0.586, 0.5845, 0.91], ["O", 0.9204, 0.2574, 0.4635], ["Mg", 0.2887, 0.8797, 0.2379], ["Mg", 0.0031, 0.4907, 0.1715], ["Mg", 0.2717, 0.0267, 0.431], ["O", 0.8784, 0.013, 0.5505], ["Mg", 0.705, 0.9589, 0.5234], ["O", 0.3946, 0.1947, 0.1169], ["Mg", 0.5172, 0.8188, 0.7544], ["Mg", 0.8757, 0.3932, 0.5227], ["O", 0.3189, 0.9164, 0.0675], ["Mg", 0.2875, 0.1823, 0.9737], ["O", 0.3338, 0.7399, 0.6217], ["O", 0.4393, 0.602, 0.0186], ["O", 0.67, 0.1115, 0.5189], ["Mg", 0.4273, 0.7843, 0.0512], ["Mg", 0.4496, 0.4644, 0.4423], ["O", 0.9115, 0.5086, 0.0375], ["O", 0.7459, 0.3683, 0.6365], ["O", 0.3551, 0.8988, 0.4052], ["Mg", 0.7305, 0.7551, 0.0667], ["Mg", 0.8898, 0.9145, 0.0374], ["O", 0.6512, 0.9304, 0.8017], ["Mg", 0.0135, 0.2393, 0.3172], ["Mg", 0.2849, 0.0383, 0.6705], ["Mg", 0.7856, 0.8458, 0.7869], ["O", 0.2548, 0.0477, 0.2622], ["O", 0.1798, 0.5112, 0.1169], ["O", 0.9958, 0.0803, 0.3069], ["O", 0.7765, 0.4517, 0.3943], ["Mg", 0.8822, 0.5907, 0.3983], ["O", 0.3584, 0.7409, 0.2061], ["O", 0.672, 0.3802, 0.1579], ["Ba", 0.633, 0.5613, 0.252], ["Mg", 0.9205, 0.644, 0.6647], ["O", 0.9662, 0.8305, 0.4424], ["Mg", 0.0017, 0.9814, 0.4375], ["Mg", 0.5403, 0.0525, 0.7778], ["O", 0.9304, 0.5761, 0.8138], ["O", 0.0271, 0.1631, 0.8286], ["Mg", 0.334, 0.5935, 0.1614], ["Mg", 0.096, 0.0034, 0.2006], ["O", 0.7541, 0.1791, 0.2667], ["O", 0.5822, 0.836, 0.558], ["O", 0.9567, 0.5387, 0.542], ["O", 0.8077, 0.7549, 0.6492], ["O", 0.4166, 0.9551, 0.7052], ["O", 0.4032, 0.803, 0.8819], ["O", 0.6054, 0.431, 0.9019], ["O", 0.0857, 0.4146, 0.8993], ["Mg", 0.9285, 0.435, 0.8858], ["Ba", 0.5441, 0.8342, 0.3077], ["Ba", 0.8366, 0.1087, 0.7436], ["Mg", 0.0062, 0.7357, 0.1811], ["O", 0.5691, 0.5771, 0.5108], ["Mg", 0.6788, 0.7098, 0.5408], ["O", 0.0443, 0.7204, 0.0069], ["O", 0.5184, 0.6488, 0.7676], ["O", 0.2202, 0.6317, 0.8442], ["O", 0.7114, 0.6062, 0.0262], ["O", 0.7423, 0.9457, 0.3554], ["Ba", 0.1865, 0.4611, 0.3704], ["Ba", 0.1433, 0.5184, 0.6807], ["O", 0.9424, 0.9298, 0.7818], ["Mg", 0.2495, 0.1978, 0.2198], ["Ba", 0.3859, 0.3134, 0.6852], ["Mg", 0.3417, 0.9462, 0.8888], ["Mg", 0.1108, 0.5804, 0.9624], ["Mg", 0.1824, 0.3766, 0.0279], ["Mg", 0.0164, 0.7988, 0.8446], ["Mg", 0.8177, 0.1245, 0.4204], ["Mg", 0.1559, 0.857, 0.0333], ["O", 0.1472, 0.9792, 0.5414]]}, "run_times": ["r²SCAN and HSE06 on the channel in our DFT code, 2 runs (3 to 12 atoms): 22 to 28 s each on 16 vCPUs (AMD EPYC, Intel Xeon).", "melt, quench and vibrations of the glass with PET-MAD, 6 runs (120 atoms): 1,067 to 2,972 s each on 4 vCPUs (AMD EPYC, Intel Xeon).", "r²SCAN relaxation of the glass in our DFT code, 6 runs (120 atoms): 136 to 436 s each on 16 vCPUs (AMD EPYC, Intel Xeon).", "levels of the glass in our DFT code, once with HSE06 and twice with dielectric-dependent PBE0, 6 runs (120 atoms): 425 to 1,077 s each on 16 vCPUs (AMD EPYC, Intel Xeon).", "melt and quench of the film with PET-MAD, 16 runs (142 atoms): 2,231 to 6,253 s each on 4 vCPUs (AMD EPYC).", "relaxation of the sheet on the film with PET-MAD and D3, 16 runs (178 atoms): 315 to 728 s each on 4 vCPUs (AMD EPYC).", "r²SCAN+rVV10 relaxation of the stack in our DFT code, 16 runs (178 atoms): 97 to 326 s each on 16 vCPUs (AMD EPYC, Intel Xeon)."]}